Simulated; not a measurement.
{"formula": "Ti4Nb2In3", "space_group": "C2/m", "property": "plasma frequency and Fermi velocity", "method": {"name": "r²SCAN", "program": "The DFT code and BoltzTraP2 26.3.1", "known_error": "In our tests on 28 metals, its plasma frequencies missed the measured ones by 13% in the median and were mostly too high, most of all in the magnets Fe and FeSn, at 1.7 and 2.6 times the measured."}, "notes": ["BoltzTraP2 interpolated the bands from 2402 irreducible k-points. The sums over the Fermi surface are at 300 K, without spin–orbit coupling, averaged over magnetic domains. The plasma frequency is Drude's, unscreened. All electrons are taken to have one mean free path λ, which isn't calculated. Correlations that make electrons heavier are left out.", "These are the figures of the magnetic order that is given, and can change much with that order."], "caution": "The crystal's structure or ground state is in some doubt; see the notes after the results.", "structure": {"cell": {"a": 14.385, "b": 3.265, "c": 7.738, "beta": 110.84}, "sites": [["Ti", "4i", 0.2001, 0, 0.3298], ["Ti", "4i", 0.4582, 0, 0.6663], ["Nb", "4i", 0.3268, 0, 0.997], ["In", "2a", 0, 0, 0], ["In", "4i", 0.1328, 0, 0.6623]], "relaxed_in": "r²SCAN", "starting_structure": "a calculated one from the Alexandria database"}, "values": {"plasma_frequency_eV": 1.89, "rms_fermi_velocity_1e5_m_per_s": 1.95, "resistivity_times_mean_free_path_1e-16_ohm_m2": 29.3, "lowest_plasma_frequency_eV": 1.46, "highest_plasma_frequency_eV": 2.38, "resistivity_times_mean_free_path_along_best_axis_1e-16_ohm_m2": 19.7, "resistivity_times_mean_free_path_along_worst_axis_1e-16_ohm_m2": 45.3}, "ground_state": {"method": "r²SCAN", "program": "dft", "energy_above_hull_meV_per_atom": 74, "magnetic_order": "antiferromagnetic"}, "notes_on_the_results": {"notes": ["The plasma frequency is 2.38 eV along b, 1.70 at 14° from c and 1.46 at 14° from the normal to the bc plane, with a root mean square of 1.89. On their own k-mesh, these sums have 0.67 states per eV and atom at the Fermi level.", "The resistivity times λ is 19.7 × 10⁻¹⁶ Ω m² along b, 33.7 at 9° from c and 45.3 at 9° from the normal to the bc plane, with a harmonic mean of 29.3.", "The remaining notes are on the crystal's structure and ground state.", "Only some starts reach its moments, and DFT often gives such a metal moments that the real one lacks, so this one's may not be real.", "In its magnetic order, a distortion strains the crystal by up to 0.3% and shifts atoms by up to 0.02 Å, which is averaged out in the structure that is given."]}, "run_times": {"this_property": ["r²SCAN single point with band energies, 12 runs (18 atoms, 280 k-points, spin-polarised): from 92 s (bands at 322 k-points) to 2.7 min (bands at 320 k-points) on 16 vCPUs, summing to 25 min.", "BoltzTraP2, band interpolation and Boltzmann transport, 4 runs (18 atoms, 22 bands): from 3 s (122 irreducible k-points) to 31 s (2,402 irreducible k-points) on 4 vCPUs (AMD EPYC), summing to 47 s.", "Together these used 6.8 vCPU-hours."]}}